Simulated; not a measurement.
{"formula": "MgCoO2", "space_group": "P2_1/m", "property": "refractive index and optical absorption", "method": {"name": "r²SCAN+U by independent particles, moved to HSE06's gap, without excitons, local fields, phonons or spin–orbit coupling", "program": "dft", "known_error": "We have no test on magnets, and in our tests on 54 other crystals with direct gaps over 1.2 eV, it missed the refractive index measured below the gap by 3% on average."}, "notes": ["In a magnet one shift for all transitions is crude, and those within an ion's own shell, which colour many such crystals, are missing.", "The onsets share the error of HSE06's gap. In our tests on 44 magnetic insulators of 3d metals, HSE06 missed the measured gap, mostly an edge of absorption, by 0.7 eV on average, and was usually too wide.", "The remaining notes are on the crystal's structure and ground state.", "In our tests on oxides, the gap in r²SCAN with a U missed measured ones by 0.5 eV on average, and was about as often too wide as too narrow.", "r²SCAN+U can choose the wrong magnetic order, or give one to a crystal that really has none."], "structure": {"cell": {"a": 7.312, "b": 2.997, "c": 7.345, "beta": 109.43}, "sites": [["Mg", "2e", 0.0616, 0.25, 0.1891], ["Mg", "2e", 0.8117, 0.25, 0.4344], ["Co", "2e", 0.3124, 0.25, 0.94], ["Co", "2e", 0.5637, 0.25, 0.6857], ["O", "2e", 0.0603, 0.25, 0.685], ["O", "2e", 0.3072, 0.25, 0.439], ["O", "2e", 0.5646, 0.25, 0.1895], ["O", "2e", 0.8178, 0.25, 0.936]], "relaxed_in": "r²SCAN+U (U = 2.3 eV on Co)", "starting_structure": "a calculated one from the Materials Project"}, "values": {"refractive_index_at_long_wavelengths": 1.91, "electronic_permittivity": 3.65, "refractive_index_at_589_nm": 1.95, "refractive_index_at_589_nm_by_polarisation": {"at 43° from a": 1.93, "at 23° from c": 1.95, "along b": 1.96}, "birefringence_at_long_wavelengths": 0.027, "birefringence_at_589_nm": 0.033, "abbe_number": 35, "onset_of_direct_absorption_at_1_per_μm_eV": 4.35, "onset_above_band_gap_eV": 0.34, "onset_of_direct_absorption_at_10_per_μm_eV": 4.62, "direct_absorption_at_589_nm_per_μm": 0, "efficiency_of_an_ideal_solar_cell_0.5_μm_thick_by_direct_absorption_percent": 0.0}, "ground_state": {"method": "r²SCAN+U", "program": "dft", "energy_above_hull_meV_per_atom": 4, "magnetic_order": "antiferromagnetic"}, "notes_on_the_results": {"notes": ["Every transition is moved up by 1.05 eV, which makes the least direct gap 4.04 eV, as in HSE06. The band gap in HSE06 is 4.02 eV, and without phonons nothing is absorbed between the two.", "The transition across r²SCAN+U's least direct gap is forbidden or nearly so: its Kane energy 2|p|²/m is under 0.01 eV. The first transition at that point whose mean Kane energy is 1 eV or more lies 1.98 eV higher.", "Direct absorption that is under 1 per μm, but can still matter in a thick piece, begins at the least direct gap of 4.04 eV.", "Some polarisation reaches 1 per μm at 4.26 eV, and at 4.59 eV all of them do, a spread of 0.33 eV. The first polarisation lies along b and the last at 8° from a, 90° apart.", "Up to 11 eV, the mean ε₂, smoothed by 0.1 eV, has peaks of 0.83 at 4.7 eV, 3.1 at 6.4 eV and 3.2 at 8.2 eV."]}, "run_times": {"this_property": ["HSE06 single point with band energies (32 atoms, 30 k-points, bands at 8 k-points, spin-polarised): 78 s on 16 vCPUs (AMD EPYC 9R45).", "r²SCAN+U single point with independent-particle optics, 2 runs (32 atoms, 120 k-points, spin-polarised): 76 s (1 k-point for the optics, 85 empty bands) and 44 min (116 empty bands, k·p interpolation between the k-points) on 16 vCPUs (AMD EPYC).", "Together these used 12 vCPU-hours."]}}